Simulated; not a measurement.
{"formula": "BaMoSbO6", "space_group": "P312", "property": "magnetic ground state among collinear orders", "method": {"name": "r²SCAN+U (U = 2.7 eV on Mo)", "program": "dft", "known_error": "On oxides and halides with a U in our tests, it told rightly whether a magnet has a net moment or is an antiferromagnet in 158 of 184, missed measured ordered moments by 0.3 μB on average, and gave an order to 10 of 11 that really have none. Its competing phases and elements may have used one too. Put on one zero, their energies agreed within 0.13 meV per atom in nine of ten, but about one magnetic run in fifty ended in another state."}, "notes": ["The moments are spins alone, and a site's is that within a sphere whose radius is about 0.4 of its atom's shortest bond. That holds only a third to three quarters of a 4d or 5d ion's spin.", "The values with spin–orbit coupling rest on a further run, with no atom moved and the spins started along c. All the others leave it out.", "The gap in r²SCAN+U may be too narrow, but a U on Mo or W can also open a gap in a crystal that is really a metal.", "A U can give moments to a compound with one d electron that really has none, as it does the metal SrVO₃, and VO₂, whose ions really pair."], "caution": "Some of these results are doubtful; see the notes after them.", "values": {"magnetic_order": "antiferromagnetic", "kind_of_order_is_decided_in_this_method": true, "net_moment_μB_per_formula_unit": 0.0, "site_moments_μB": {"Mo": [0.56, -0.56]}, "with_spin_orbit": {"sizes_of_spin_moments_μB": {"Mo": 0.56}}, "without_it_on_the_same_k_points": {"sizes_of_spin_moments_μB": {"Mo": 0.56}}, "list_of_orders": [{"order": "the ground state's order (spins opposed in 2/3 of the Mo–Mo pairs at 5.36 Å and all at 5.65 Å)", "energy_meV_per_magnetic_atom": -10.6}, {"order": "spins opposed in 2/3 of the Mo–Mo pairs at 5.36 Å and none at 5.65 Å", "energy_meV_per_magnetic_atom": -10.4}, {"order": "spins opposed in none of the Mo–Mo pairs at 5.36 Å and all at 5.65 Å", "energy_meV_per_magnetic_atom": -0.2}, {"order": "parallel spins", "energy_meV_per_magnetic_atom": 0}]}, "structure": {"cell": {"a": 5.363, "c": 5.655}, "sites": [["Ba", "1a", 0, 0, 0], ["Mo", "1d", "1/3", "2/3", 0.5], ["Sb", "1f", "2/3", "1/3", 0.5], ["O", "6l", 0.0018, 0.4016, 0.6978]], "relaxed_in": "r²SCAN+U (U = 2.7 eV on Mo)", "starting_structure": "a calculated one from the Alexandria database"}, "ground_state": {"method": "r²SCAN+U", "program": "dft", "energy_above_hull_meV_per_atom": 70}, "notes_on_the_results": {"notes": ["By their coarse meshes of k-points, the list's energies can be several meV off.", "Spins are opposed in 2/3 of the Mo–Mo pairs at 5.36 Å and in all at 5.65 Å. The spins form alternating (101) layers, 3.6 Å apart.", "This is the lowest state found from five collinear starts. The list's distances and energies, per Mo, are from rougher runs with fewer k-points, on the structure relaxed from parallel spins. With the full k-points, and relaxed only where that promised a gain, this state lies 10.5 meV per Mo below parallel spins. Relaxing this order promised next to no gain, so its structure is the one to which the parallel start relaxed. The list leaves out the state without moments, which lies at +593.", "The electrons with a U may settle in several states, and this is the lowest that a search found in this cell."]}}